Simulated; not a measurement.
{"formula": "C16H12FeN8", "space_group": "C2/c", "property": "magnetic ground state among collinear orders", "method": {"name": "r²SCAN+rVV10", "program": "dft", "known_error": "On insulators without a U in our tests, it told rightly whether a magnet has a net moment or is an antiferromagnet in 124 of 135, missed measured ordered moments by 0.4 μB on average, and gave an order to 9 of 22 that really have none. Its competing phases and elements may have used one too. Put on one zero, their energies agreed within 0.13 meV per atom in nine of ten, but about one magnetic run in fifty ended in another state."}, "notes": ["The gap in r²SCAN+rVV10 is typically 20 to 30% too narrow, by our tests."], "caution": "Some of these results are doubtful; see the notes after them.", "values": {"magnetic_order": "none", "kind_of_order_is_decided_in_this_method": true, "net_moment_μB_per_formula_unit": 0.0, "list_of_orders": [{"order": "spins opposed in all of the Fe–Fe pairs at 6.93 Å and none at 7.75 Å (3.3 μB on Fe)", "energy_meV_per_magnetic_atom": -9.0}, {"order": "spins opposed in all of the Fe–Fe pairs at 6.93 Å and all at 7.75 Å (3.3 μB on Fe)", "energy_meV_per_magnetic_atom": -9.0}, {"order": "spins opposed in none of the Fe–Fe pairs at 6.93 Å and half at 7.75 Å (3.3 μB on Fe)", "energy_meV_per_magnetic_atom": 0.0}, {"order": "parallel spins (3.3 μB on Fe)", "energy_meV_per_magnetic_atom": 0}]}, "structure": {"cell": {"a": 15.967, "b": 9.352, "c": 12.361, "beta": 123.12}, "sites": [["Fe", "4c", 0.25, 0.25, 0], ["C", "8f", 0.0442, 0.172, 0.9427], ["C", "8f", 0.0549, 0.1531, 0.2697], ["C", "8f", 0.1101, 0.2885, 0.3345], ["C", "8f", 0.1062, 0.3516, 0.4338], ["C", "8f", 0.1166, 0.1682, 0.7169], ["C", "8f", 0.1523, 0.4817, 0.4841], ["C", "8f", 0.1657, 0.3597, 0.2952], ["C", "8f", 0.2098, 0.4899, 0.3497], ["N", "8f", 0.047, 0.135, 0.5991], ["N", "8f", 0.1274, 0.2044, 0.9871], ["N", "8f", 0.1829, 0.1928, 0.8221], ["N", "8f", 0.2017, 0.4468, 0.9412], ["H", "8f", 0.0584, 0.1345, 0.1849], ["H", "8f", 0.0667, 0.3005, 0.4719], ["H", "8f", 0.0929, 0.0623, 0.3346], ["H", "8f", 0.1486, 0.4662, 0.0595], ["H", "8f", 0.1738, 0.3147, 0.2205], ["H", "8f", 0.2517, 0.4516, 0.8188]], "relaxed_in": "r²SCAN+rVV10", "starting_structure": "a measured one from the Crystallography Open Database"}, "ground_state": {"method": "r²SCAN+rVV10", "program": "dft", "energy_above_hull_meV_per_atom": 237}, "notes_on_the_results": {"notes": ["By their coarse meshes of k-points, the list's energies can be several meV off.", "Its volume ends 11% smaller than in the measured structure from which it began. The calculation leaves out thermal and zero-point expansion.", "An atom of Fe has a shortest bond of 1.92 Å, against 2.15 in the starting structure. So it may have ended in a lower spin state than the real crystal's, and then the structure, moments and gap aren't the real one's.", "This is the lowest state found from 13 collinear starts. The list's distances and energies, per Fe, are from rougher runs with fewer k-points, on one structure close to the final one. With the two compared states relaxed and with the full k-points, this state lies 239 meV per Fe below parallel spins. Of the final runs with clear moments, the lowest is antiferromagnetic, with moments of up to 3.5 μB, and lies 236 meV per Fe above the ground state. The list leaves out further states, from +0.1 up."]}}